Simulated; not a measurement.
{"series": "A metal's adatom takes a ligand from the terrace and desorbs (the element that it takes: Cl; the atoms of that element that it already has: 2; its other ligands, which are O atoms: 1; the atoms of that element on the cell's terrace: 6)", "what_changes": "the metal and its face", "about": "These values are gathered from the members' own records, and the series may have further members that aren't given here. A pair of members is compared in the methods that have both. The methods disagree on it if two put it in opposite orders, each by more than any stated margin, and it's otherwise too close to tell if one is within that margin. Signs are counted likewise. A percentage is null where the mean size is within the margin. Agreement between methods doesn't show that they're right.", "quantities": [{"quantity": "the barrier to the ligand's uptake, from the lowest earlier minimum, in eV", "methods_and_checks": ["Plane-wave PAW DFT on slabs in the DFT code, with no zero-point terms. A learned potential proposed the structures, r²SCAN+rVV10 converged them, and any other method is a single point on those. This sort of step hasn't been checked against measurements. In a related check of 14 measured bonds of H, O, Cl and I atoms to metals, r²SCAN+rVV10 overbound by a mean 12% (28% in the four with a halogen), where RPBE erred by 5%. RPBE has no dispersion term, so can put a state that dispersion binds, as it does a large adsorbed molecule, far too high. The methods' agreement is therefore also counted without it. Each member's path starts from just one arrangement. So a difference of several tenths of an eV, or as much as a barrier itself, may only reflect the side from which the ligand comes, or a missed path."], "members": [{"member": "Mo on Mo(110)", "note": "Its own record lists a doubt. Its saddle is very loose, or another motion's. One of its adsorbed product's ligands still sits in a hollow of the terrace. Its path ends 0.39 eV above the lowest adsorbed product found.", "r²SCAN+rVV10": 0.4, "rev-vdW-DF2": 0.38, "RPBE": 0.6}, {"member": "Nb on Nb(110)", "note": "Its own record lists a doubt. Its saddle is very loose, or another motion's. It counts from a form of the surface 0.12 eV below the prepared one. One of its adsorbed product's ligands still sits in a hollow of the terrace. At the barrier's saddle another adsorbed Cl moves most. The new bond forms over another saddle than the barrier's, which r²SCAN+rVV10 puts at +0.50 eV from the surface before the step.", "r²SCAN+rVV10": 0.54, "rev-vdW-DF2": 0.44, "RPBE": 0.4}, {"member": "Ru on Ru(0001)", "note": "Its own record lists a doubt. Its saddle is very loose, or another motion's. It counts from a form of the surface 0.11 eV below the prepared one. One of its adsorbed product's ligands still sits in a hollow of the terrace. At the barrier's saddle another adsorbed Cl moves most. Its path ends 0.36 eV above the lowest adsorbed product found. The new bond forms over another saddle than the barrier's, which r²SCAN+rVV10 puts at +0.24 eV from the surface before the step.", "r²SCAN+rVV10": 0.24, "rev-vdW-DF2": 0.23, "RPBE": 0.21}, {"member": "Ru on Ru(10-10)", "note": "Its own record lists a doubt. Its path ends 0.55 eV above the lowest adsorbed product found.", "r²SCAN+rVV10": 0.73, "rev-vdW-DF2": 0.71, "RPBE": 0.62}, {"member": "Ta on Ta(110)", "note": "The barrier counts from before a move of 1.8 Å to the path's start, whose own saddle wasn't located. ", "r²SCAN+rVV10": 0.66, "rev-vdW-DF2": 0.54, "RPBE": 0.57}, {"member": "W on W(110)", "note": "Its own record lists a doubt. Its saddle is very loose, or another motion's. The barrier's saddle is that of the approach across the terrace, with the new bond's atoms still 4.0 Å apart. The barrier counts from before a move of 5.5 Å to the path's start, whose own saddle wasn't located. Its path ends 0.28 eV above the lowest adsorbed product found. ", "r²SCAN+rVV10": 0.41, "rev-vdW-DF2": 0.37, "RPBE": 0.34}], "agreement": {"margin": 0.03, "all methods but RPBE": {"on_each_member's_sign": {"agree": 6, "disagree": 0}, "on_each_pair's_order": {"agree": 14, "disagree": 0, "too_close_to_tell": 1}}, "all methods": {"on_each_member's_sign": {"agree": 6, "disagree": 0}, "on_each_pair's_order": {"agree": 11, "disagree": 1, "too_close_to_tell": 3}}, "rev-vdW-DF2 against r²SCAN+rVV10": {"on_each_member's_sign": {"agree": 6, "disagree": 0}, "on_each_pair's_order": {"agree": 14, "disagree": 0, "too_close_to_tell": 1}, "mean_difference": -0.0517, "mean_absolute_difference_as_percent_of_the_mean_size": 10.4, "mean_absolute_difference_in_changes_between_members_as_percent_of_their_mean_size": 24.1}, "RPBE against r²SCAN+rVV10": {"on_each_member's_sign": {"agree": 6, "disagree": 0}, "on_each_pair's_order": {"agree": 11, "disagree": 1, "too_close_to_tell": 3}, "mean_difference": -0.04, "mean_absolute_difference_as_percent_of_the_mean_size": 21.5, "mean_absolute_difference_in_changes_between_members_as_percent_of_their_mean_size": 58.3}}}, {"quantity": "the reaction energy of the ligand's uptake, to the lowest adsorbed product found, in eV", "methods_and_checks": ["Plane-wave PAW DFT on slabs in the DFT code, with no zero-point terms. A learned potential proposed the structures, r²SCAN+rVV10 converged them, and any other method is a single point on those. This sort of step hasn't been checked against measurements. In a related check of 14 measured bonds of H, O, Cl and I atoms to metals, r²SCAN+rVV10 overbound by a mean 12% (28% in the four with a halogen), where RPBE erred by 5%. RPBE has no dispersion term, so can put a state that dispersion binds, as it does a large adsorbed molecule, far too high. The methods' agreement is therefore also counted without it."], "members": [{"member": "Mo on Mo(110)", "note": "Its own record lists a doubt. One of its adsorbed product's ligands still sits in a hollow of the terrace.", "r²SCAN+rVV10": -0.17}, {"member": "Nb on Nb(110)", "note": "Its own record lists a doubt. It counts from a form of the surface 0.12 eV below the prepared one. One of its adsorbed product's ligands still sits in a hollow of the terrace.", "r²SCAN+rVV10": -0.07, "rev-vdW-DF2": -0.06, "RPBE": 0.03}, {"member": "Ru on Ru(0001)", "note": "Its own record lists a doubt. It counts from a form of the surface 0.11 eV below the prepared one. One of its adsorbed product's ligands still sits in a hollow of the terrace.", "r²SCAN+rVV10": -0.28, "rev-vdW-DF2": -0.15, "RPBE": 0.08}, {"member": "Ru on Ru(10-10)", "note": "Its own record lists a doubt.", "r²SCAN+rVV10": 0.17, "rev-vdW-DF2": 0.13, "RPBE": 0.28}, {"member": "Ta on Ta(110)", "r²SCAN+rVV10": 0.4, "rev-vdW-DF2": 0.31, "RPBE": 0.42}, {"member": "W on W(110)", "note": "Its own record lists a doubt.", "r²SCAN+rVV10": -0.18, "rev-vdW-DF2": -0.29, "RPBE": -0.35}]}, {"quantity": "the desorption energy of the lowest adsorbed product found, in eV", "methods_and_checks": ["Plane-wave PAW DFT on slabs in the DFT code, with no zero-point terms. A learned potential proposed the structures, r²SCAN+rVV10 converged them, and any other method is a single point on those. This sort of step hasn't been checked against measurements. In a related check of 14 measured bonds of H, O, Cl and I atoms to metals, r²SCAN+rVV10 overbound by a mean 12% (28% in the four with a halogen), where RPBE erred by 5%. RPBE has no dispersion term, so can put a state that dispersion binds, as it does a large adsorbed molecule, far too high. The methods' agreement is therefore also counted without it."], "members": [{"member": "Mo on Mo(110)", "note": "Its own record lists a doubt. One of its adsorbed product's ligands still sits in a hollow of the terrace.", "r²SCAN+rVV10": 5.2, "rev-vdW-DF2": 4.79, "RPBE": 2.42}, {"member": "Nb on Nb(110)", "note": "Its own record lists a doubt. One of its adsorbed product's ligands still sits in a hollow of the terrace.", "r²SCAN+rVV10": 5.14, "rev-vdW-DF2": 4.41, "RPBE": 2.06}, {"member": "Ru on Ru(0001)", "note": "Its own record lists a doubt. One of its adsorbed product's ligands still sits in a hollow of the terrace.", "r²SCAN+rVV10": 4.86, "rev-vdW-DF2": 4.36, "RPBE": 1.8}, {"member": "Ru on Ru(10-10)", "note": "Its own record lists a doubt.", "r²SCAN+rVV10": 5.87, "rev-vdW-DF2": 5.37, "RPBE": 2.44}, {"member": "Ta on Ta(110)", "r²SCAN+rVV10": 4.27, "rev-vdW-DF2": 3.63, "RPBE": 1.55}, {"member": "W on W(110)", "note": "Its own record lists a doubt.", "r²SCAN+rVV10": 5.33, "rev-vdW-DF2": 4.95, "RPBE": 2.91}], "agreement": {"margin": 0.03, "all methods but RPBE": {"on_each_member's_sign": {"agree": 6, "disagree": 0}, "on_each_pair's_order": {"agree": 15, "disagree": 0}}, "all methods": {"on_each_member's_sign": {"agree": 6, "disagree": 0}, "on_each_pair's_order": {"agree": 13, "disagree": 1, "too_close_to_tell": 1}}, "rev-vdW-DF2 against r²SCAN+rVV10": {"on_each_member's_sign": {"agree": 6, "disagree": 0}, "on_each_pair's_order": {"agree": 15, "disagree": 0}, "mean_difference": -0.527, "mean_absolute_difference_as_percent_of_the_mean_size": 10.3, "mean_absolute_difference_in_changes_between_members_as_percent_of_their_mean_size": 25.8}, "RPBE against r²SCAN+rVV10": {"on_each_member's_sign": {"agree": 6, "disagree": 0}, "on_each_pair's_order": {"agree": 13, "disagree": 1, "too_close_to_tell": 1}, "mean_difference": -2.92, "mean_absolute_difference_as_percent_of_the_mean_size": 57.0, "mean_absolute_difference_in_changes_between_members_as_percent_of_their_mean_size": 67.7}}}, {"quantity": "the reaction energy, to the product in the gas, in eV", "methods_and_checks": ["Plane-wave PAW DFT on slabs in the DFT code, with no zero-point terms. A learned potential proposed the structures, r²SCAN+rVV10 converged them, and any other method is a single point on those. This sort of step hasn't been checked against measurements. In a related check of 14 measured bonds of H, O, Cl and I atoms to metals, r²SCAN+rVV10 overbound by a mean 12% (28% in the four with a halogen), where RPBE erred by 5%. RPBE has no dispersion term, so can put a state that dispersion binds, as it does a large adsorbed molecule, far too high. The methods' agreement is therefore also counted without it."], "members": [{"member": "Mo on Mo(110)", "note": "Its own record lists a doubt. One of its adsorbed product's ligands still sits in a hollow of the terrace.", "r²SCAN+rVV10": 5.03, "rev-vdW-DF2": 4.68, "RPBE": 2.53}, {"member": "Nb on Nb(110)", "note": "Its own record lists a doubt. It counts from a form of the surface 0.12 eV below the prepared one. One of its adsorbed product's ligands still sits in a hollow of the terrace.", "r²SCAN+rVV10": 5.08, "rev-vdW-DF2": 4.36, "RPBE": 2.09}, {"member": "Ru on Ru(0001)", "note": "Its own record lists a doubt. It counts from a form of the surface 0.11 eV below the prepared one. One of its adsorbed product's ligands still sits in a hollow of the terrace.", "r²SCAN+rVV10": 4.59, "rev-vdW-DF2": 4.21, "RPBE": 1.88}, {"member": "Ru on Ru(10-10)", "note": "Its own record lists a doubt.", "r²SCAN+rVV10": 6.04, "rev-vdW-DF2": 5.51, "RPBE": 2.72}, {"member": "Ta on Ta(110)", "r²SCAN+rVV10": 4.67, "rev-vdW-DF2": 3.94, "RPBE": 1.97}, {"member": "W on W(110)", "note": "Its own record lists a doubt.", "r²SCAN+rVV10": 5.15, "rev-vdW-DF2": 4.67, "RPBE": 2.56}], "agreement": {"margin": 0.03, "all methods but RPBE": {"on_each_member's_sign": {"agree": 6, "disagree": 0}, "on_each_pair's_order": {"agree": 12, "disagree": 2, "too_close_to_tell": 1}}, "all methods": {"on_each_member's_sign": {"agree": 6, "disagree": 0}, "on_each_pair's_order": {"agree": 12, "disagree": 2, "too_close_to_tell": 1}}, "rev-vdW-DF2 against r²SCAN+rVV10": {"on_each_member's_sign": {"agree": 6, "disagree": 0}, "on_each_pair's_order": {"agree": 12, "disagree": 2, "too_close_to_tell": 1}, "mean_difference": -0.532, "mean_absolute_difference_as_percent_of_the_mean_size": 10.4, "mean_absolute_difference_in_changes_between_members_as_percent_of_their_mean_size": 34.0}, "RPBE against r²SCAN+rVV10": {"on_each_member's_sign": {"agree": 6, "disagree": 0}, "on_each_pair's_order": {"agree": 13, "disagree": 1, "too_close_to_tell": 1}, "mean_difference": -2.8, "mean_absolute_difference_as_percent_of_the_mean_size": 55.0, "mean_absolute_difference_in_changes_between_members_as_percent_of_their_mean_size": 60.8}}}]}